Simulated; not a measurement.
{"formula": "KInBr3", "space_group": "P-3", "property": "infrared spectrum", "method": {"name": "r²SCAN+rVV10, from the harmonic vibrations at Γ and the Born charges, with the response to a field in r²SCAN", "program": "dft", "known_error": "In our tests of r²SCAN on 200 measured infrared and Raman lines of 41 crystals, half of the frequencies were within 1.6% and nine in ten within 7%, soft ones worst, but no intensity was compared with a measurement."}, "notes": ["By symmetry, the optical modes are 10Ag + 10Eg, seen in Raman spectra alone; and 9Au + 9Eu, seen in infrared spectra alone.", "Only a few kinds of bond are examined in naming a mode's motion, so it may also stretch others.", "The lines are at their harmonic, transverse frequencies. Stability away from Γ wasn't calculated. Intensities are areas, averaged over directions and for a mole of the formula as it's written. A relative one has the largest as 100, and is null where symmetry forbids the line. Brackets give the direction of the field that is absorbed. Only the main shares of the kinetic energy are given.", "The remaining notes are on the crystal's structure and ground state.", "The gap of a halide in r²SCAN+rVV10 is typically 25 to 35% too narrow, by our tests."], "structure": {"cell": {"a": 8.469, "c": 10.733}, "sites": [["K", "2c", 0, 0, 0.2379], ["K", "2d", "1/3", "2/3", 0.3714], ["In", "2d", "1/3", "2/3", 0.7428], ["In", "2d", "1/3", "2/3", 0.997], ["Br", "6g", 0.086, 0.3898, 0.1243], ["Br", "6g", 0.0956, 0.3811, 0.6193]], "relaxed_in": "r²SCAN+rVV10", "starting_structure": "a calculated one from the Materials Project"}, "values": {"infrared_active_lines": 18, "strongest_line_cm-1": 186, "its_intensity_km_per_mol": 108, "total_intensity_km_per_mol": 459, "highest_polar_longitudinal_frequency_cm-1": 243, "lines": [{"frequency_cm-1": 29, "symmetry": "Au (∥ c)", "relative_intensity": 3, "raman_active": false, "kinetic_energy": "Br 62%, K 37%"}, {"frequency_cm-1": 32, "symmetry": "Eg", "relative_intensity": null, "raman_active": true, "kinetic_energy": "Br 58%, In 33%", "motion": "shifts InBr₃ groups"}, {"frequency_cm-1": 43, "symmetry": "Eu (⊥ c)", "relative_intensity": 3, "raman_active": false, "kinetic_energy": "Br 51%, In 43%", "motion": "shifts InBr₃ groups"}, {"frequency_cm-1": 47, "symmetry": "Ag", "relative_intensity": null, "raman_active": true, "kinetic_energy": "In 49%, Br 37%", "motion": "shifts InBr₃ groups"}, {"frequency_cm-1": 51, "symmetry": "Eu (⊥ c)", "relative_intensity": 6, "raman_active": false, "kinetic_energy": "Br 76%, In 20%", "motion": "turns InBr₃ groups"}, {"frequency_cm-1": 51, "symmetry": "Eg", "relative_intensity": null, "raman_active": true, "kinetic_energy": "Br 71%, In 24%", "motion": "turns InBr₃ groups"}, {"frequency_cm-1": 51, "symmetry": "Ag", "relative_intensity": null, "raman_active": true, "kinetic_energy": "Br 74%, K 23%", "motion": "turns InBr₃ groups"}, {"frequency_cm-1": 53, "symmetry": "Eg", "relative_intensity": null, "raman_active": true, "kinetic_energy": "Br 65%, In 31%"}, {"frequency_cm-1": 60, "symmetry": "Eu (⊥ c)", "relative_intensity": 2, "raman_active": false, "kinetic_energy": "Br 80%", "motion": "turns InBr₃ groups"}, {"frequency_cm-1": 63, "symmetry": "Au (∥ c)", "relative_intensity": 0, "raman_active": false, "kinetic_energy": "Br 99%", "motion": "turns InBr₃ groups"}, {"frequency_cm-1": 64, "symmetry": "Ag", "relative_intensity": null, "raman_active": true, "kinetic_energy": "Br 81%, K 18%"}, {"frequency_cm-1": 68, "symmetry": "Eg", "relative_intensity": null, "raman_active": true, "kinetic_energy": "Br 80%, In 18%", "motion": "turns InBr₃ groups"}, {"frequency_cm-1": 70, "symmetry": "Ag", "relative_intensity": null, "raman_active": true, "kinetic_energy": "Br 91%"}, {"frequency_cm-1": 74, "symmetry": "Eg", "relative_intensity": null, "raman_active": true, "kinetic_energy": "Br 56%, K 34%"}, {"frequency_cm-1": 74, "symmetry": "Eu (⊥ c)", "relative_intensity": 7, "raman_active": false, "kinetic_energy": "Br 74%", "motion": "bends InBr₃ groups"}, {"frequency_cm-1": 75, "symmetry": "Au (∥ c)", "relative_intensity": 0, "raman_active": false, "kinetic_energy": "Br 92%"}, {"frequency_cm-1": 80, "symmetry": "Eu (⊥ c)", "relative_intensity": 34, "raman_active": false, "kinetic_energy": "Br 73%, K 21%", "motion": "bends InBr₃ groups"}, {"frequency_cm-1": 80, "symmetry": "Au (∥ c)", "relative_intensity": 5, "raman_active": false, "kinetic_energy": "Br 48%, K 27%, In 25%"}, {"frequency_cm-1": 83, "symmetry": "Ag", "relative_intensity": null, "raman_active": true, "kinetic_energy": "Br 82%"}, {"frequency_cm-1": 87, "symmetry": "Eg", "relative_intensity": null, "raman_active": true, "kinetic_energy": "Br 80%, K 17%"}, {"frequency_cm-1": 94, "symmetry": "Au (∥ c)", "relative_intensity": 32, "raman_active": false, "kinetic_energy": "Br 62%, K 22%, In 17%"}, {"frequency_cm-1": 95, "symmetry": "Eg", "relative_intensity": null, "raman_active": true, "kinetic_energy": "K 52%, Br 46%"}, {"frequency_cm-1": 95, "symmetry": "Eu (⊥ c)", "relative_intensity": 27, "raman_active": false, "kinetic_energy": "K 53%, Br 44%"}, {"frequency_cm-1": 108, "symmetry": "Ag", "relative_intensity": null, "raman_active": true, "kinetic_energy": "K 64%, Br 34%"}, {"frequency_cm-1": 109, "symmetry": "Au (∥ c)", "relative_intensity": 37, "raman_active": false, "kinetic_energy": "K 91%"}, {"frequency_cm-1": 116, "symmetry": "Ag", "relative_intensity": null, "raman_active": true, "kinetic_energy": "K 63%, Br 28%"}, {"frequency_cm-1": 128, "symmetry": "Eu (⊥ c)", "relative_intensity": 40, "raman_active": false, "kinetic_energy": "K 82%"}, {"frequency_cm-1": 129, "symmetry": "Eg", "relative_intensity": null, "raman_active": true, "kinetic_energy": "K 75%, Br 19%"}, {"frequency_cm-1": 137, "symmetry": "Ag", "relative_intensity": null, "raman_active": true, "kinetic_energy": "Br 75%, In 25%", "motion": "bends InBr₃ groups"}, {"frequency_cm-1": 141, "symmetry": "Au (∥ c)", "relative_intensity": 1, "raman_active": false, "kinetic_energy": "Br 72%, In 24%", "motion": "bends InBr₃ groups"}, {"frequency_cm-1": 175, "symmetry": "Eu (⊥ c)", "relative_intensity": 72, "raman_active": false, "kinetic_energy": "Br 67%, In 32%", "motion": "stretches In–Br antisymmetrically"}, {"frequency_cm-1": 177, "symmetry": "Eg", "relative_intensity": null, "raman_active": true, "kinetic_energy": "Br 67%, In 33%", "motion": "stretches In–Br antisymmetrically"}, {"frequency_cm-1": 183, "symmetry": "Au (∥ c)", "relative_intensity": 54, "raman_active": false, "kinetic_energy": "Br 69%, In 29%", "motion": "stretches In–Br symmetrically"}, {"frequency_cm-1": 183, "symmetry": "Ag", "relative_intensity": null, "raman_active": true, "kinetic_energy": "Br 70%, In 28%", "motion": "stretches In–Br symmetrically"}, {"frequency_cm-1": 185, "symmetry": "Eg", "relative_intensity": null, "raman_active": true, "kinetic_energy": "Br 59%, In 40%", "motion": "stretches In–Br antisymmetrically"}, {"frequency_cm-1": 186, "symmetry": "Eu (⊥ c)", "relative_intensity": 100, "raman_active": false, "kinetic_energy": "Br 61%, In 39%", "motion": "stretches In–Br antisymmetrically"}, {"frequency_cm-1": 237, "symmetry": "Ag", "relative_intensity": null, "raman_active": true, "kinetic_energy": "In 73%, Br 27%", "motion": "stretches In–Br symmetrically"}, {"frequency_cm-1": 243, "symmetry": "Au (∥ c)", "relative_intensity": 0, "raman_active": false, "kinetic_energy": "In 72%, Br 28%", "motion": "stretches In–Br symmetrically"}]}, "ground_state": {"method": "r²SCAN+rVV10", "program": "dft", "energy_above_hull_meV_per_atom": 0, "magnetic_order": "none"}, "notes_on_the_results": {"notes": ["The Born charges, as means over directions and each element's atoms, are 1.26 for K, 2.37 for In and −1.21 for Br. A line's dipole needn't follow from the mean Born charges, since their principal values run from 0.95 to 1.54 for K and from −2.08 to −0.69 for Br."]}, "run_times": {"this_property": ["r²SCAN+rVV10 finite-difference Γ-point phonons with their ground state (20 atoms, 24 k-points): 1.9 min on 16 vCPUs (AMD EPYC).", "r²SCAN DFPT permittivity and Born charges with their ground state (20 atoms, 24 k-points, further k-points of its own for the field's response): 21 s on 16 vCPUs (AMD EPYC).", "Together these used 37 vCPU-minutes."]}}